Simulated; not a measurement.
{"formula": "Ti6MnSe2", "space_group": "P-62m", "property": "magnetic moments under pressure", "method": {"name": "r²SCAN, from cells of slightly less and more volume with the shape and atoms relaxed, at 0 K", "program": "dft", "known_error": "In our tests of r²SCAN on three strongly magnetic metals, the net moment's fall with pressure was within 12% of the measured one in two of them, but three times too small in YFe₂, and in 29 crystals whose d ln m/d ln V was 1 or more, another meta-GGA found no magnetic order in half, and typically differed by a factor of two in the rest."}, "notes": ["The remaining notes are on the crystal's structure and ground state.", "r²SCAN can give a metal moments that are too large, or that the real one lacks, and can choose the wrong order."], "structure": {"cell": {"a": 6.926, "c": 3.401}, "sites": [["Ti", "3f", 0.4147, 0, 0], ["Ti", "3g", 0.7521, 0, 0.5], ["Mn", "1a", 0, 0, 0], ["Se", "2d", "1/3", "2/3", 0.5]], "relaxed_in": "r²SCAN", "starting_structure": "a calculated one from the Open Quantum Materials Database"}, "values": {"log_moment_slope_with_log_volume": 4.2, "hydrostatic_bulk_modulus_GPa": 126}, "ground_state": {"method": "r²SCAN", "program": "dft", "energy_above_hull_meV_per_atom": 33, "magnetic_order": "ferromagnetic"}, "notes_on_the_results": {"notes": ["With 2% less and more volume (steps of 0.02 in ln V), and the shape and atoms relaxed, in the same magnetic order, the pressure changes by +2.61 and −2.44 GPa, which is a bulk modulus of 126 GPa. Each 1% of volume changes a by 0.26% and c by 0.48%.", "The integral of the spin density's size, which is 0.40 μB per atom, changes by −8.81% when squeezed and by +7.98% when stretched, so d ln m/d ln V is 4.20. The net moment changes by −0.163 and +0.097 μB per formula unit."]}, "run_times": {"this_property": ["r²SCAN relaxation in a fixed cell, 7 runs (9 atoms, 735 k-points, spin-polarised): from 16 s (2 steps) to 39 s (4 steps) on 16 vCPUs (AMD EPYC), summing to 3.5 min."]}}